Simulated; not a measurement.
{"formula": "Co2TiAl", "space_group": "Fm-3m", "property": "phonon-limited electrical resistivity", "method": {"name": "An attempt at harmonic phonons and their coupling to each spin's electrons by linear response in PBEsol, without spin–orbit coupling, and then at the Boltzmann equation with the spins held as they came out, whose result our own script scales to the converged plasma energies", "program": "dft"}, "notes": ["Magnons and disorder of the spins are left out. They add to the resistivity and mix the two spins' currents, the more so the nearer the ordering temperature is, which isn't calculated here.", "These numbers are for spins that are held in order, which can itself make directions differ. If the real crystal orders only below 300 K, or not at all, then at 300 K its current isn't polarised, and any disordered moments may scatter more than the phonons do.", "It's in PBEsol since we don't run r²SCAN's linear response on magnets.", "The remaining notes are on the crystal's structure and ground state.", "r²SCAN can give a metal moments that are too large, or that the real one lacks, and can choose the wrong order."], "caution": "Some of these results are doubtful; see the notes after them.", "structure": {"cell": {"a": 5.82}, "sites": [["Co", "8c", 0.25, 0.25, 0.25], ["Ti", "4a", 0, 0, 0], ["Al", "4b", 0.5, 0.5, 0.5]], "relaxed_in": "r²SCAN", "starting_structure": "a calculated one from the Materials Project"}, "values": {"resistivity_300K_microohm_cm": null}, "measured": ["The measured Curie temperature is 133 K, from magnetisation against temperature, on an annealed ingot (Gui et al., Advanced Science, 2023)."], "ground_state": {"method": "r²SCAN", "program": "dft", "energy_above_hull_meV_per_atom": 0, "magnetic_order": "antiferromagnetic"}, "notes_on_the_results": {"notes": ["No value is given. PBEsol loses or turns 100% of its moments, so the response would be of another state than the ground state's. Either state may be the real one.", "The run's numbers follow all the same. They may be far off.", "The DFT code relaxed the crystal again in PBEsol, starting from the ground state's magnetic order, where its volume is 2.9% smaller. The moments within its atoms' spheres are 44% below the ground state's, and its net moment is 0.98 μB per formula unit, against the ground state's 0.00. Linear response gave its harmonic phonons and their coupling to each spin's electrons, on a mesh that stands for a supercell 12 Å wide.", "With the spins held as they came out, the Boltzmann equation gives a perfect crystal 28.4 μΩ cm from phonons at 300 K. The mean free path, weighted by the current, is 9.94 nm.", "Carriers, in PBEsol: those of one spin have a plasma energy of 3.17 eV and 0.35 states per eV per atom, with λ = 0.30 and λ_tr = 0.37. Those of the other have a plasma energy of 0.36 eV and 0.053 states per eV per atom, with λ = 0.011 and λ_tr = 0.012. λ_tr counts each collision by how much it turns the current.", "By Ziman's formula, each spin's conductivity goes as its plasma energy squared over λ_tr. If only phonons scatter, and no collision flips a spin, the current's spin polarisation is then 45% in size, and has no sign, since neither spin is clearly the majority.", "One spin has only small pockets, whose carriers have few states of that spin to scatter to. By Ziman's formula they carry 28% of the current and give 77% of the mean free path, and the other spin's own path is 4.24 nm. Such pockets depend much on the functional, and collisions that flip a spin would shorten their carriers' paths most. The resistivity rests on them too, and may be far too low. So the mean free path and the polarisation aren't among the values.", "By Drude's formula, the resistivity is scaled from the plasma energies on the Fermi surface's mesh to the converged ones. On half as many points along each axis of that mesh, it differs by 12%. For a spin that carries much of the current, the density of states on the mesh for the Fermi surface is 10% below the converged one, so λ is probably about as much too low. There were 2 runs, in which the phonons' mesh, the k-points and the Fermi surface's mesh stood for supercells of the following widths. At 12, 35 and 92 Å, the Fermi surface wasn't well resolved. The run at 12, 35 and 138 Å gave this result. The phonons' own mesh wasn't refined. At q = (0.5, 0.5, 0), q = (0.5, 0.5, 0.5), q = (1, 0, 0) and q = (1, 0, 0.5) in the reciprocal axes of the cell that is given, where a distortion would double the magnetic cell, the phonons are merely interpolated, so an instability there could be missed.", "The remaining notes are on the crystal's structure and ground state.", "In its magnetic order, a distortion strains the crystal by up to 2.2%, which is averaged out in the structure that is given."], "on_the_method": {"known_error": "It leaves out magnons and disorder of the spins, and in our tests it gave 0.24 to 0.79 times the measured resistivities of seven magnets that are ordered at 300 K, and Fe's current a polarisation of 21%, against 77% measured in a film (arXiv:2412.20531). Those runs had passed the checks that this one failed."}}, "run_times": {"this_property": ["PBEsol single point, 2 runs (8 atoms, spin-polarised): 10 s (864 k-points) and 21 s (96 k-points) on 4 vCPUs (Intel Xeon).", "PBEsol relaxation (8 atoms, 392 k-points, spin-polarised, 6 steps): 14 s on 4 vCPUs (Intel Xeon 6975P-C).", "PBEsol DFPT electron–phonon coupling with its ground state and Boltzmann resistivity, 2 runs (8 atoms, 486 k-points, 18-point q-mesh, spin-polarised): 12 min (9,216-point fine k- and q-mesh) and 57 min (31,104-point fine k- and q-mesh) on 60 vCPUs (Intel Xeon).", "Together these used 70 vCPU-hours."]}}